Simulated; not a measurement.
{"film": "Ru", "face": "Ru(0001)", "precursor": "RuO4", "co_reactants": ["Si2H6"], "about": "A calculated cycle of thermal atomic layer deposition (ALD), in growth on one face of the film itself, so it says nothing of nucleation on another material. Its values are calculated, and use a measurement only where they say so. The precursor and the process may never have been tried, and volatility wasn't calculated. * marks an adsorbed species, (g) a gas and (s) a solid. Formulas show which atoms are joined, and no multiple bonds.", "caveat": "In rev-vdW-DF2's tests of this slab with Cl, CO and an adatom, a finer k-mesh than the energies' moved an energy of adsorption by up to 0.01 eV (0.5%), a wider cell (where the site was the same) by 0.01 eV (0.6%), and more held layers by 0.07 eV (3.3%), where the percentages are of those energies' mean size.", "series": ["Thermal ALD on Ru(0001) with Si2H6, in which the metal's precursor changes", "Thermal ALD on Ru(0001) from RuO4, in which the co-reactant changes", "Thermal ALD from RuO4 and Si2H6, in which the film or its face changes"], "conditions": "RuO4 at 10 Pa for 2 s, then Si2H6 at 100 Pa for 10 s, each followed by 5 s in vacuum.", "method": {"slab": "The slab was cut from the crystal at rev-vdW-DF2's lattice (a = 2.711, c = 4.276 Å), and is 6.4 Å thick, with its lowest 50% of atoms held.", "dft": "Plane-wave PAW DFT in our DFT code. Each adsorbed fragment and each step was calculated alone on a slab about 11 to 14 Å wide. Learned potentials proposed poses and paths, and rev-vdW-DF2 gave the structures and the adsorbates' harmonic vibrations. r²SCAN+rVV10, optB88-vdW and RPBE are single points on those. optB88-vdW is close kin to rev-vdW-DF2, so their agreement shows little. RPBE has no dispersion, and can leave a molecule unbound on those structures, which acts as a false barrier to its landing, so its kinetics means little for bulky precursors.", "network": "The steps were listed by rule: the loss of each ligand, the scissions of small fragments, chosen transfers of H and of ligands, and the ways to volatile products. A step outside that list may be faster. A metal complex or silane that any of our cycles doses is taken only in the pose in which it lands, even where a step makes it on the face. Some have a form that is lower by 0.2 to about 2 eV, so such a step can be far too slow.", "rates": "Harmonic transition-state theory, on the adsorbates' own modes less a saddle's lowest, with those under 50 cm⁻¹ raised to that, and ideal gases with their full entropy. There's no tunnelling, and equivalent paths count once. Diffusion and a molecule's landing in its adsorbed state are assumed to have no barrier. An atom joins or leaves a solid, with no barrier, as a bare adatom. On a flat face a lone one usually lies well above the solid, so the last ligand may leave more easily at a real step or island. A metal atom can also do so with one of the face's O, as at a kink, and in a further run with one halogen. Either can give etching, which may or may not be real. Where DFT's layers of a compound film's own elements, or of Al or Zn, gather into islands, atoms also pass straight between those and the solids, which can speed etching as well as growth, though a step's values are a lone adatom's. Other atoms first have to leave theirs.", "simulation": "Our own mean-field rate equations, with 15 sites a nm² and nothing fitted to measurements, ran from the clean face for up to 100 cycles. Residues can go on building up for thousands, so even a growth that isn't marked as still changing may later fall, or stop. By-products never return, one with a metal, Si or B but no C or H leaves no faster than its vapour pressure in that functional allows (where it isn't also a reactant, and the calculated solids and 100 Pa of O2 can make it up; RPBE's is often many powers of ten above the others', and can give false etching), and the face keeps its structure. In a cycle, residues stay on top and block the face, and a solid that their chemical potentials favour is only noted. The precursor was also run by itself, on the steps that all its cycles on this face share, and once more with its metal's carbides, nitrides, oxides and phosphides free to grow and one atomic layer of the film within reach. Any carbon of its own can also become graphite, with no barrier, in a third such run, and in no other. In those three its own O, and its N except on a nitride, are crowded as its other fragments are. No other solid has a surface of its own, so the model can miss the growth of an oxide that ends a real window. The cycles ended sooner only where they repeated exactly, or were very slow to integrate. Any others are marked as still changing if their deposit varied by over 5% plus 0.005 atoms a nm² in the last 30, unless they swing. A swing's mean can depend on the time steps. Si or B that nothing takes up stays adsorbed, so its dose limits itself by assumption. Bare foreign adatoms that are under 1e-20 a site name no solid, unless the face also holds islands of them, or bare carbon chains.", "crowding": "A fragment's binding weakens as in DFT's layers of it, or of one with the same two or more atoms other than H, and steeply beyond the densest, which a small cell can make too sharp for a large ligand. Any other, and NH3, is raised by the layer's spreading pressure times its van der Waals footprint, and if it's volatile by at most its binding. Any attraction in DFT's layers is left out, unless single atoms gather into islands. A gas with a calculated vapour pressure counts as volatile above 1e-4 Pa, a sharp switch that can itself start or stop the growth. Only this cycle's own layers lend their curves, so another cycle on this face may crowd the same fragment differently. A molecule that may lie on top of the layer takes almost no room, so one that evaporates slowly can pile up past a layer. A metal complex's saddle is raised as its reactants are, and any other by the mean of its two sides. There are no hydrogen bonds between unlike species, so NH3 and H2O are hindered too much. In 5678 of our rev-vdW-DF2 calculations of a fragment or a saddle in a layer of another, made after this rule was chosen, the mean rise was 0.52 eV, and 0.80 eV by this rule, whose mean error was 0.50 eV (77% of the rises' mean size). 40% of those layers were of O, CO, Cl or F, and 75% on pure metals. A full layer can jam, since a step's products need their whole size in it, which can give a false lack of growth. Growth can be very sensitive to those sizes: making one residue 7% smaller cut one cycle's a hundredfold, and giving fragments that differ only in H their own sizes, in place of one, moved some onsets by over 200 K, in several functionals alike. The model also assumes that H crowds only H, that bare metal atoms crowd only each other, that a co-reactant's own O, N, halogen, Si, B, Al or Zn species crowd only each other (but for O beside a halide or oxide precursor), and that all the rest crowd each other. In DFT's layers those groups do crowd each other. The assumption stands in for a real layer's defects and for reactions on top of it, so the groups' amounts can add up to more than a real face holds. One further run has a single group."}, "checks_against_measurements": ["This model missed our pass mark against published processes (70% of each outcome right, and temperatures within 50 K, better than guessing their median and 75% in order). So did an earlier version, whose cases guided its changes. It ran at its own doses, on flat faces, and is fitted to no case, but wasn't built blind to any. Growth counted, self-limited or not, at any temperature that the paper tried, unless one foreign solid stayed favoured. The figures are rev-vdW-DF2's. Its new cases are too few for a pass. Of 6 processes that grew the metal, it grew it in 3, but all of those are just old cases with one more dose. In 6 that grew an oxide or a nitride, it grew no metal, but nothing else either. For 7 precursors, its temperatures of decomposition were a mean 219 K from the published ones (42% of the absolute temperature; +162 K with its sign), or 120 K (23%; +40 K) if their carbon can become graphite, against 85 K for guessing their median. Many of the published ones are only upper bounds, and one is disputed. On the old cases, which are no test of the changes, it grew the metal in 19 of the 24 that did (RPBE in 4, and rev-vdW-DF2 in 2 if every adsorbate crowds every other), and wrongly in 3 of the 11 that didn't. It was off by 78 K (16%; +58 K) in 18 lowest reported temperatures of growth, against 47 K for guessing, and by 267 K (50%; +255 K) in 8 of decomposition, or 126 K (24%; +37 K) with graphite, against 86 K. Temperatures outside 50 to 650 °C count as those ends, and without graphite 9 of the 15 precursors didn't decompose below 650 °C. Most of the processes that grew the metal burn the ligands of Ru, Rh or Ir, and none confirms the model's growth from a chloride, or of a silicide or an aluminide.", "Against the tabulated enthalpies of 26 whole reactions of 12 precursors (halides, carbonyls and RuO₄), for each molecule of precursor, the mean absolute error was 1.57 eV (47% of the mean size) in rev-vdW-DF2, 1.59 (47%) in r²SCAN+rVV10, 1.94 (57%) in optB88-vdW and 1.76 (52%) in RPBE. Every one was too far uphill in every method, so the methods' spread doesn't show this error. VASP repeated three of them in all but RPBE, and was a further 0.05 to 0.36 eV uphill (2% to 13% of the error). In rev-vdW-DF2, 93 differences between them of over 0.3 eV (5.1 on average) were 15% off, and 95% had the right sign. So rev-vdW-DF2 missed our pass mark (0.5 eV and 15%). For 3 that burn two precursors' ligands, the mean absolute error was 5.53 eV (8.9% of the mean size) in rev-vdW-DF2, 4.46 (7.1%) in r²SCAN+rVV10, 5.67 (9.1%) in optB88-vdW and 4.88 (7.8%) in RPBE. So rev-vdW-DF2 missed our pass mark (the same).", "Against 15 barriers of small molecules on Ru, Rh, Ir and NiAl, derived from measurements (three are those of functionals that match molecular beams, one of them RPBE), the mean absolute error was 0.41 eV (46% of the mean size) in rev-vdW-DF2, 0.50 (55%) in r²SCAN+rVV10, 0.35 (39%) in optB88-vdW and 0.16 (18%) in RPBE. On average rev-vdW-DF2 put the 7 from the gas 0.56 eV (77%) too low, the 5 splittings on the surface 0.29 eV (31%) too low and the 3 recombinations 0.28 eV (22%) too high. In rev-vdW-DF2, 29 differences between them of over 0.2 eV (0.87 on average) were 58% off, and 86% had the right sign. So rev-vdW-DF2 missed our pass mark (0.2 eV and 25%, with differences under 50% off and 85% right in sign). RPBE met it. Trends between faces are barely tested. No measured case had a halogen, a precursor or a large ligand, or was on Mo or a silicide.", "Against 9 binding energies of H, O and small molecules on Ru, Rh and Ir, derived from measurements, the mean absolute error was 0.33 eV (29% of the mean size) in rev-vdW-DF2, 0.49 (43%) in r²SCAN+rVV10, 0.33 (29%) in optB88-vdW and 0.29 (25%) in RPBE. In rev-vdW-DF2, all of them were too strong. RPBE's error is mostly that of NH₃ and two alkanes, which it binds too weakly or not at all. In rev-vdW-DF2, 7 differences between them of over 0.2 eV (0.61 on average) were 25% off, and 100% had the right sign. So rev-vdW-DF2 missed our pass mark (0.2 eV and 25%, with differences under 50% off and 85% right in sign). Trends between faces are barely tested. No measured case had a halogen, a precursor or a large ligand, or was on Mo or a compound."], "this_network": {"fragments": 26, "steps": {"with a saddle": 26, "with no saddle on their lowest proposed path": 3, "with an estimated top": 1, "dropped, since a fragment of theirs falls apart by itself": 3}, "layers": 6}, "how_steps_are_given": "Each functional's list is the reaction energy and the barrier (electronic, in eV), and log10 of the rate constant per second at 200, 300 and 400 °C. All are for the bare face, and count from reactants that lie apart, so crowding changes them. A rate is the constant times each reactant's coverage, and a landing's is for one site at its dose's pressure. The bonds and the prefactor are rev-vdW-DF2's, and the prefactor goes with the electronic barrier at 300 °C. The lists of fastest steps rank only scissions, chosen transfers and desorption, and not additions or most other reverse steps, which may be faster.", "cycle": {"simulation": "rev-vdW-DF2's at 600 °C", "outcome": "self-limited growth, with solid SiO2 favoured", "its last cycle's balance for each Ru atom, to two figures, without traces but with side reactions, which an endless supply of gas can make huge": "120 RuO4(g) + 2.2 Si2H6(g) → Ru(s) + 120 RuO3(g) + 0.31 SiH3OH(g) + 4.1 SiO(g) + 5.6 H2(g) + 59 O2(g) + 0.4 H2O(g)", "doubt": "For its gases to leave at 600 °C, the model's crowding has to weaken their binding: RuO3's by at least 1.5 eV. On a real face they may stay, or react in another way.", "route": "One closed route along that cycle's net flows, for one unit of Ru. Others run beside it, so its net reaction needn't be the balance. By rev-vdW-DF2's free energies, about 1e-2 Pa of each by-product would stop it, and the model lets none build up. On balance this route takes up no Si2H6.", "net": {"reaction": "RuO4(g) → Ru(s) + 2 O2(g)", "electronic energy, and free energy at 200, 300 and 400 °C with each gas at 1 bar, in eV": {"rev-vdW-DF2": [3.29, 2.51, 2.35, 2.2], "r²SCAN+rVV10": [2.75, 1.97, 1.81, 1.65], "optB88-vdW": [3.45, 2.67, 2.51, 2.35], "RPBE": [3.46, 2.68, 2.52, 2.37]}, "agreement": "The functionals agree on the sign at 300 °C, where they differ by up to 0.71 eV, or 31% of its mean size.", "by_other_methods": {"about": "Enthalpy at 298 K, partly from measurement. The gases and the solid's free atoms are in each method, in Gaussians, with rev-vdW-DF2's vibrations. The atoms condense by their elements' measured enthalpies of sublimation (CRC Handbook, 2000), and a compound forms from its elements in rev-vdW-DF2. It has no spin–orbit coupling, whose lowering of a heavy atom would put deposition further downhill. No rate or simulation uses it. Against the tabulated enthalpies of 12 reductions of gaseous halides and oxides by H₂, the mean absolute error was 0.46 eV (20% of the mean size) in ωB97M-V, 0.55 (23%) in ωB97M(2) and 0.35 (15%) in CCSD(T). So ωB97M-V missed our pass mark (0.5 eV and 15%). On the 26 reactions by which the slabs' methods were checked, the mean absolute error was 0.72 eV (21% of the mean size) in ωB97M-V, 0.85 (25%) in ωB97M(2) and 0.32 (9.4%) in CCSD(T). On the 3 that burn ligands, the mean absolute error was 1.68 eV (2.7% of the mean size) in ωB97M-V, 1.68 (2.7%) in ωB97M(2) and 0.32 (2.1%) in CCSD(T) (on the 1 that gave a value). No scored case had Rh or Ir.", "enthalpy_at_25_°C_eV": {"CCSD(T)": 2.09, "ωB97M-V": 0.17, "ωB97M(2)": 2.53}}}, "doses": [{"dose": "RuO4", "sum": "RuO4(g) → Ru(s) + 2 O2(g)", "steps": [{"step": "RuO4(g) → RuO4*", "rev-vdW-DF2": [-4.7, 0.0, 3.8, 3.8, 3.7], "r²SCAN+rVV10": [-5.44, 0.0, 3.8, 3.8, 3.7], "optB88-vdW": [-4.7, 0.0, 3.8, 3.8, 3.7], "RPBE": [-2.85, 0.0, 3.8, 3.8, 3.7]}, {"step": "RuO4* → RuO3* + O*, with no saddle by assumption", "note": "Many starts of RuO4* fell apart as they relaxed on the learned potential PET-MAD, so the simulation lets it split and rejoin with no saddle, beside any path that has one. DFT didn't test that.", "reaction_energy_eV": {"rev-vdW-DF2": -1.22, "r²SCAN+rVV10": -1.35, "optB88-vdW": -1.2, "RPBE": -1.35}}, {"step": "RuO3* → RuO2* + O*", "rev-vdW-DF2": [-0.76, 0.35, 9.2, 9.8, 10.3], "r²SCAN+rVV10": [-0.84, 0.37, 9.0, 9.7, 10.1], "optB88-vdW": [-0.76, 0.34, 9.2, 9.9, 10.3], "RPBE": [-0.4, 0.48, 7.8, 8.7, 9.3], "bonds_at_the_saddle": "Ru–O 2.14 Å", "log10_prefactor": 12.9}, {"step": "RuO2* → RuO* + O*", "rev-vdW-DF2": [-0.41, 0.2, 10.8, 11.2, 11.4], "r²SCAN+rVV10": [-0.41, 0.19, 10.9, 11.3, 11.5], "optB88-vdW": [-0.41, 0.2, 10.8, 11.2, 11.5], "RPBE": [-0.72, 0.21, 10.7, 11.1, 11.4], "bonds_at_the_saddle": "Ru–O 2.40 Å", "log10_prefactor": 13.0}, {"step": "RuO* → Ru(s) + O*, as at a kink, with no saddle by assumption", "reaction_energy_eV": {"rev-vdW-DF2": -1.85, "r²SCAN+rVV10": -2.03, "optB88-vdW": -1.77, "RPBE": -1.39}}, {"step": "2 O* → O2*, with no saddle by assumption", "times": "2", "note": "Many starts of O2* fell apart as they relaxed on the learned potential PET-MAD, so the simulation lets it split and rejoin with no saddle, beside any path that has one. DFT didn't test that.", "reaction_energy_eV": {"rev-vdW-DF2": 5.12, "r²SCAN+rVV10": 5.59, "optB88-vdW": 5.11, "RPBE": 4.73}}, {"step": "O2* → O2(g)", "times": "2", "rev-vdW-DF2": [1.0, 1.0, 5.8, 7.5, 8.7], "r²SCAN+rVV10": [0.82, 0.82, 7.7, 9.1, 10.1], "optB88-vdW": [1.02, 1.02, 5.5, 7.3, 8.5], "RPBE": [0.36, 0.36, 12.6, 13.1, 13.1], "log10_prefactor": 16.3}]}]}, "competing_reactions": {"fastest_steps_of_each_reactant_and_ligand": {"RuO4*": [{"step": "RuO4* → RuO3* + O*, with no saddle by assumption", "values": "as above"}, {"step": "RuO4* → RuO3* + O*", "note": "In DFT further bonds parted beyond its top.", "rev-vdW-DF2": [-1.22, 0.13, 10.3, 10.6, 10.7], "r²SCAN+rVV10": [-1.35, 0.08, 10.8, 11.0, 11.1], "optB88-vdW": [-1.2, 0.14, 10.1, 10.4, 10.6], "RPBE": [-1.35, 0.22, 9.3, 9.7, 10.0], "bonds_at_the_saddle": "Ru–O 2.11 Å", "log10_prefactor": 11.7}, {"step": "RuO4* → RuO4(g)", "rev-vdW-DF2": [4.7, 4.7, -33.4, -24.8, -18.8], "r²SCAN+rVV10": [5.44, 5.44, -41.3, -31.3, -24.3], "optB88-vdW": [4.7, 4.7, -33.4, -24.8, -18.8], "RPBE": [2.85, 2.85, -13.8, -8.6, -5.0], "log10_prefactor": 16.5}]}, "the_precursor_alone": {"about": "One dose and purge of the precursor on the clean face at 400 °C, in rev-vdW-DF2's simulation.", "gases_given_off_less_taken_up_per_nm2": {"RuO4(g)": -3.5, "RuO3(g)": 0.018}, "left_on_each_nm2": {"O*": 14}, "one_of_its_routes": "RuO4(g) → Ru(s) + 4 O*", "steps": [{"step": "RuO4(g) → RuO4*", "values": "as above"}, {"step": "RuO4* → RuO3* + O*, with no saddle by assumption", "values": "as above"}, {"step": "RuO3* → RuO2* + O*", "values": "as above"}, {"step": "RuO2* → RuO* + O*", "values": "as above"}, {"step": "RuO* → Ru(s) + O*, as at a kink, with no saddle by assumption", "values": "as above"}]}, "by_thermodynamics": {"about": "Each reactant's most favourable overall reaction by itself or with the film, whatever its rate, among the calculated solids and this network's gases, by rev-vdW-DF2's free energy at 300 °C.", "RuO4": {"reaction": "Ru(s) + RuO4(g) → 2 RuO2(s)", "electronic energy, and free energy at 200, 300 and 400 °C with each gas at 1 bar, in eV": {"rev-vdW-DF2": [-3.74, -2.61, -2.39, -2.17], "r²SCAN+rVV10": [-4.71, -3.58, -3.36, -3.14], "optB88-vdW": [-4.13, -3.0, -2.77, -2.55], "RPBE": [-1.54, -0.41, -0.18, 0.04]}, "agreement": "The functionals agree on the sign at 300 °C, where they differ by up to 3.18 eV, or 146% of its mean size."}, "Si2H6": {"reaction": "2 Ru(s) + Si2H6(g) → 2 RuSi(s) + 3 H2(g)", "electronic energy, and free energy at 200, 300 and 400 °C with each gas at 1 bar, in eV": {"rev-vdW-DF2": [-2.89, -3.89, -4.07, -4.26], "r²SCAN+rVV10": [-3.13, -4.13, -4.31, -4.5], "optB88-vdW": [-2.43, -3.43, -3.61, -3.8], "RPBE": [-2.54, -3.54, -3.72, -3.91]}, "agreement": "The functionals agree on the sign at 300 °C, where they differ by up to 0.70 eV, or 18% of its mean size."}}, "decomposition_in_the_gas": {"method": "Single points in Gaussian bases in our DFT code, on PBE0-D3(BJ) structures, for the single steps that a search with the learned potential OrbMol-v2 found likeliest. Saddles have transition-state theory's rates, and bonds that break without one a ceiling, from rejoining at every collision. The rates are for 10 Pa of the vapour in 100 Pa of N2, and are forward ones alone, so less is lost where the products rejoin. Surfaces, chains and routes of several steps aren't counted, and can be far faster. Against 5 measured rates of silanes' and aluminium alkyls' eliminations at high pressure, the rates were off by a mean factor of 18.1 in ωB97M-V, 19.8 in PBE0-D3(BJ) and 86.0 in r²SCAN-D4. As free-energy barriers, in ωB97M-V, 8 differences between them of over 0.2 eV (0.68 on average) were 29% off, and 100% had the right sign. So ωB97M-V missed our pass mark (tenfold, with differences under 50% off and 85% right in sign). No transition metal's rate was checked, nor the slowing at low pressure. These rates aren't in the simulation.", "RuO4": {"fastest_at_400_°C": "RuO4 → RuO3 + O", "doubts": ["Some of these results are doubtful; see the notes after them."], "log10 of a ceiling on the calculated channels' forward rate per second at 200, 300 and 400 °C": {"ωB97M-V": [-20.2, -14.3, -10.3], "PBE0-D3(BJ)": [-25.2, -18.4, -13.7], "r²SCAN-D4": [-33.4, -25.1, -19.3], "ωB97M(2)": [-27.5, -20.3, -15.3], "CCSD(T)": [-25.0, -18.2, -13.6]}, "notes_on_the_results": {"doubts": ["The total lacks RuO4 → RuO2 + O2, which has no rate but may be faster."]}}, "Si2H6": {"fastest_at_400_°C": "Si2H6 → SiH4 + SiH2", "doubts": ["Some of these results are doubtful; see the notes after them."], "log10 of the calculated channels' forward rate per second at 200, 300 and 400 °C": {"ωB97M-V": [-7.6, -3.8, -1.2], "PBE0-D3(BJ)": [-9.8, -5.4, -2.5], "r²SCAN-D4": [-9.9, -5.5, -2.6], "ωB97M(2)": [-8.0, -4.1, -1.5], "CCSD(T)": [-8.0, -4.1, -1.5]}, "notes_on_the_results": {"doubts": ["This molecule is one of the check's. At 327 °C and high pressure, ωB97M-V's rate for single molecules is 25 times too fast."]}}}}, "simulated_growth": {"about": "Simulated every 25 °C. Growth is the metal's atoms a nm² in the last cycle, and counts from 0.15. It's unlimited, as in chemical vapour deposition, if it's over 30 or if a dose of the precursor by itself still deposits over a quarter as much after 200 to 1,900 s of it, on the shared steps, which lack any traps or routes that this cycle's add. That deposit may then still be changing, by tenfold or more. What one reactant deposits otherwise is named at about that share, and etching is a net loss of the metal. Such rates assume an endless supply of gas. Self-limited growth needn't be saturated, since the cycle may clear the residues that stop a reactant by itself. A window is where growth is self-limited, the metal's share of the deposit is within 9 at.% of the film's, the precursor doesn't go on depositing with its residues, and no foreign solid is named. One is named only if it's favoured at the end of every dose (in unlimited growth, of the precursor's), among the elements and the incomplete set of compounds, nearly all binary, that were calculated. The face also has to hold over one atom a nm² of each of its foreign elements, even if only in whole ligands, so a solid may be favoured within a window too. Of several, the one that gains most for each of its atoms is named, though another may be more stable. All four functionals put every checked deposition from a halide, a carbonyl or RuO4 too far uphill, by about half of its enthalpy's mean size, so a lack of growth, or etching, may be false even where they agree.", "doubt": "RuO3 or SiO leaves as fast as its vapour pressure in the model allows at 425 to 650 °C in rev-vdW-DF2; 625 to 650 °C in r²SCAN+rVV10; 450 to 650 °C in optB88-vdW; 425 to 550 °C in RPBE. That rate is an upper bound, and the pressure can be several powers of ten off, so any etching, onset or end of growth there is unsure. Up to 400 °C the film is etched as RuO3 in only some functionals (375 to 400 °C in RPBE), so that may be their error. At 375 °C that gas's vapour pressure is about 1e-7 Pa in rev-vdW-DF2, 1e-12 Pa in r²SCAN+rVV10, 1e-7 Pa in optB88-vdW and 1e4 Pa in RPBE.", "rev-vdW-DF2": {"outcomes": {"50 to 575 °C": "no growth of Ru, with solid SiO2 favoured", "600 to 650 °C": "self-limited growth, with solid SiO2 favoured"}, "°C": [100, 150, 200, 250, 300, 350, 400], "Ru in a cycle": [0, 0, 0, 0, 0, 0, 0], "Ru from the precursor alone": [0.013, 0, 0, 0, 0, 0, 0], "at_400_°C_where_the_cycles_give_no_growth": {"left_on_each_nm2": {"Si*": 16, "O*": 15}}}, "r²SCAN+rVV10": {"outcomes": {"50 to 525 °C": "no growth of Ru, with solid SiO2 favoured", "550 to 650 °C": "unlimited growth, with solid SiO2 favoured; the precursor by itself deposits more if its residues can form RuO2"}, "°C": [100, 150, 200, 250, 300, 350, 400], "Ru in a cycle": [0, 0, 0, 0, 0, 0, 0], "Ru from the precursor alone": [0, 0.0074, 0.016, 0.0093, 0, 0, 0], "at_400_°C_where_the_cycles_give_no_growth": {"left_on_each_nm2": {"Si*": 17, "O*": 16}, "most_limiting_step": "None was confirmed. Making Si2H6(g) → SiH2* + SiH* + 3 H* ten times faster both ways raises the growth a few cycles later from 0.00037 to 0.0012, the most of 8 tried that pile up no residue, but that gain fades. Over the last 20 of 200 more cycles the mean growth is 0.0003 with that haste, and 0.00028 without. No other step was followed so long."}}, "optB88-vdW": {"outcomes": {"50 to 600 °C": "no growth of Ru, with solid SiO2 favoured", "625 to 650 °C": "self-limited growth, with solid SiO2 favoured; the precursor by itself deposits more if its residues can form RuO2"}, "°C": [100, 150, 200, 250, 300, 350, 400], "Ru in a cycle": [0, 0, 0, 0, 0, 0, 0], "Ru from the precursor alone": [0.0052, 0, 0, 0, 0, 0, 0], "at_400_°C_where_the_cycles_give_no_growth": {"left_on_each_nm2": {"Si*": 16, "O*": 14}, "most_limiting_step": "Si2H6(g) → SiH2* + SiH* + 3 H*, in the dose and purge of Si2H6. Its barrier on the bare face is 0.00 eV. Made ten times faster both ways, it raises the growth a few cycles later from 0.0002 to 0.00037, the most of 5 tried that pile up no residue. Over the last 20 of 200 more cycles the mean growth is 8e-05 with that haste, and 5.1e-05 without."}}, "RPBE": {"outcomes": {"50 to 325 °C": "no growth of Ru, with solid SiO2 favoured", "350 to 475 °C": "etching, with solid SiO2 favoured", "500 °C": "etching, with solid Ru2Si3 favoured", "525 °C": "etching, with solid RuSi favoured", "550 to 650 °C": "etching"}, "°C": [100, 150, 200, 250, 300, 350, 400], "Ru in a cycle": [0, 0, 0, 0, 0, -0.83, -1.5], "Ru from the precursor alone": [0, 0, 0, 0, 0, -0.19, -1.5], "at_325_°C_where_the_cycles_give_no_growth": {"left_on_each_nm2": {"Si*": 16, "O*": 13}}}, "rev-vdW-DF2, if every adsorbate crowds every other": {"50 to 125 °C": "no growth of Ru, with solid SiO2 favoured", "150 to 275 °C": "no growth of Ru, with solid RuO2 favoured", "300 to 400 °C": "no growth of Ru, with solid SiO2 favoured", "425 to 475 °C": "no growth of Ru, with solid RuO2 favoured", "500 to 550 °C": "no growth of Ru, with solid SiO2 favoured", "575 to 650 °C": "no growth of Ru, with solid Ru2Si3 favoured"}}, "one_simulated_cycle": {"about": "Cycle 4 of rev-vdW-DF2's simulation at 600 °C, on each nm². Only the largest amounts are given.", "doses": [{"dose": "RuO4", "gases_given_off_less_taken_up": {"RuO4(g)": -50, "RuO3(g)": 49, "O2(g)": 24, "SiO(g)": 0.54}, "left_after_its_purge": {"Si*": 15, "O*": 12}}, {"dose": "Si2H6", "gases_given_off_less_taken_up": {"H2(g)": 2.3, "SiO(g)": 1.2, "Si2H6(g)": -0.91, "H2O(g)": 0.17, "SiH3OH(g)": 0.13, "O2(g)": 0.0057}, "left_after_its_purge": {"Si*": 15, "O*": 11}}]}, "simulated_window_up_to_400_°C": {"rev-vdW-DF2": "none", "r²SCAN+rVV10": "none", "optB88-vdW": "none", "RPBE": "none", "agreement": "No functional has one.", "rev-vdW-DF2, if every adsorbate crowds every other": "none"}}